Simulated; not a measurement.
{"formula": "C18H15IO2S", "space_group": "P2_1", "property": "orbital make-up of the electronic states", "method": {"name": "r²SCAN+rVV10, with Löwdin's projections of the states", "program": "our DFT code", "known_error": "In our tests on 61 crystals, our DFT code and VASP agreed within 0.05 eV on a centre and 1 point on a share nine times in ten, but another choice of orbitals often changes a share by 10 to 60% of itself, and typically moves a centre by 0.1 eV, or by 0.3 for an early metal's d and 0.7 for a metal's p."}, "notes": ["Our DFT code projects the states on free atoms' orbitals, made orthogonal by Löwdin's method, and our own script averages over energy, so counts and shares are approximate.", "A shell's centre is the mean energy of the middle 80% of its filled states, over all its element's atoms, and its marks are the means around their 10% and 90% points. Its count includes its share of the bonds, so a formally empty shell has one too.", "Energies are from the valence-band top, and states are counted down to −12 eV. A shell may have gaps between its marks, so its centre is a mean and needn't be a level. Weight in a distant band can pull a mark far out, and the centre too.", "The shares of the highest filled and the lowest empty state are means over any states that are degenerate with them. Those within 0.3 eV can differ, since a flatter band nearby can outweigh that state.", "The rest of the states lies in shells that aren't named, such as most elements' outer s, or in no orbital, as between the atoms.", "These states are calculated without spin–orbit coupling, which would split I 5p.", "The remaining notes are on the crystal's structure and ground state.", "In a crystal of molecules, the gap in r²SCAN+rVV10 was typically 35 to 45% narrower than by G₀W₀ in our tests."], "caution": "Some of these results are doubtful; see the notes after them.", "values": {"filled_shells": {"C 2p": {"electrons_per_atom": 2.8, "centre_eV": -4.96, "lower_mark_eV": -9.4, "upper_mark_eV": -1.4}, "H 1s": {"electrons_per_atom": 0.7, "centre_eV": -5.74, "lower_mark_eV": -10.0, "upper_mark_eV": -3.1}, "O 2p": {"electrons_per_atom": 4.4, "centre_eV": -4.19, "lower_mark_eV": -8.1, "upper_mark_eV": -1.5}, "S 3p": {"electrons_per_atom": 3.8, "centre_eV": -3.39, "lower_mark_eV": -7.1, "upper_mark_eV": -0.3}, "I 5p": {"electrons_per_atom": 4.9, "centre_eV": -2.03, "lower_mark_eV": -4.8, "upper_mark_eV": -0.9}}, "shares_within_0.3_eV_of_the_valence_band_top_percent": {"C 2p": 72, "S 3p": 25, "H 1s": 1, "I 5p": 1, "the rest": 1}, "shares_within_0.3_eV_of_the_conduction_band_bottom_percent": {"C 2p": 76, "O 2p": 15, "I 5p": 3, "H 1s": 1, "the rest": 6}, "shares_of_the_highest_filled_state_percent": {"C 2p": 71, "S 3p": 26, "I 5p": 1, "H 1s": 1, "the rest": 1}, "shares_of_the_lowest_empty_state_percent": {"C 2p": 76, "O 2p": 15, "I 5p": 2, "H 1s": 1, "S 3p": 1, "the rest": 5}}, "structure": {"cell": {"a": 9.942, "b": 8.391, "c": 10.367, "beta": 116.36}, "sites": [["C", "2a", 0.0132, 0, 0.2773], ["C", "2a", 0.0397, 0.603, 0.8359], ["C", "2a", 0.0612, 0.4158, 0.5254], ["C", "2a", 0.0765, 0.5046, 0.6456], ["C", "2a", 0.1471, 0.8933, 0.3164], ["C", "2a", 0.1624, 0.4372, 0.4687], ["C", "2a", 0.1682, 0.8404, 0.1855], ["C", "2a", 0.1968, 0.6142, 0.7061], ["C", "2a", 0.2249, 0.1703, 0.9007], ["C", "2a", 0.2423, 0.1209, 0.7813], ["C", "2a", 0.2811, 0.5463, 0.5302], ["C", "2a", 0.2925, 0.9734, 0.4204], ["C", "2a", 0.299, 0.6357, 0.6493], ["C", "2a", 0.3196, 0.2881, 0.9893], ["C", "2a", 0.3545, 0.1872, 0.7519], ["C", "2a", 0.3767, 0.1378, 0.6256], ["C", "2a", 0.4313, 0.3561, 0.9613], ["C", "2a", 0.4486, 0.3043, 0.8424], ["H", "2a", 0.0042, 0.1227, 0.0872], ["H", "2a", 0.0292, 0.83, 0.5224], ["H", "2a", 0.0642, 0.7906, 0.1032], ["H", "2a", 0.1303, 0.7871, 0.3689], ["H", "2a", 0.1497, 0.3665, 0.3763], ["H", "2a", 0.1382, 0.1174, 0.9233], ["H", "2a", 0.1679, 0.0311, 0.7106], ["H", "2a", 0.1997, 0.9412, 0.1376], ["H", "2a", 0.2571, 0.7513, 0.2163], ["H", "2a", 0.3162, 0.0765, 0.3696], ["H", "2a", 0.3603, 0.5618, 0.4855], ["H", "2a", 0.3868, 0.8905, 0.4543], ["H", "2a", 0.3905, 0.7202, 0.6968], ["H", "2a", 0.4652, 0.8553, 0.1819], ["H", "2a", 0.5034, 0.4486, 0.0304], ["O", "2a", 0.2781, 0.0266, 0.5462], ["O", "2a", 0.4737, 0.1915, 0.5969], ["S", "2a", 0.1964, 0.7082, 0.8549], ["I", "2a", 0.2941, 0.3671, 0.1693]], "relaxed_in": "r²SCAN+rVV10", "starting_structure": "a measured one from the Crystallography Open Database"}, "ground_state": {"method": "r²SCAN+rVV10", "program": "our DFT code", "energy_above_hull_meV_per_atom": 175, "magnetic_order": "none"}, "notes_on_the_results": {"notes": ["What a shell has below the lowest energy that is counted, as in the 2s bands of N, O and F, is left out, so its count can be short. That limit may run through a band here, so the marks and centres of H 1s may depend on it."]}, "run_times": {"this_property": ["Our DFT code, r²SCAN+rVV10 single point with density of states (74 atoms, 3×3×3 k-mesh, 294-point k-mesh for the density of states): 3.6 min on 16 vCPUs (AMD EPYC)."]}}